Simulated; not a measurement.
{"formula": "Ag2AuSiS4", "space_group": "I-42m", "property": "surface energy and work function", "of": {"face": "(1 1 0)", "termination": "half a plane of Ag, with S at 0.22 Å beneath it as cut"}, "method": {"name": "r²SCAN on a slab", "program": "dft", "known_error": "In our r²SCAN tests, work functions were 0.2 eV too low on average and up to 0.7 (37 faces of 16 crystals), and five elements' mean surface energies within 21% of measurement; compounds' are untested."}, "notes": ["The surface stress is rough: in our test on one face of a metal, it went from 0.8 to 1.9 N/m with the mesh and the thickness.", "The cut leaves half of one plane on each side, and a face that ends in a whole plane can have very different values.", "The cut breaks 9.1 Ag–S (2.53 Å) and 4.6 Au–S (2.50 Å) bonds per nm², for the two new faces together.", "The slab is bare and stoichiometric. A learned potential (PET-OMat) chose its cut and starting positions, from which r²SCAN relaxed it. A reconstruction may have been missed, and no other thickness was tried.", "The values leave out spin–orbit coupling."], "caution": "Some of these results are doubtful; see the notes after them.", "values": {"surface_energy_J_per_m2": 0.34, "work_function_eV": 5.96, "tensile_surface_stress_averaged_over_directions_N_per_m": 0.0, "outer_atoms_move_out_from_slab_middle_A": {"Ag": -0.77}}, "structure": {"cell": {"a": 5.549, "c": 11.182}, "sites": [["Ag", "4d", 0, 0.5, 0.25], ["Au", "2a", 0, 0, 0], ["Si", "2b", 0, 0, 0.5], ["S", "8i", 0.2224, 0.2224, 0.3908]], "relaxed_in": "r²SCAN", "starting_structure": "a calculated one from the Alexandria database", "slab": {"atoms": 24, "thickness_A": 11.8, "surface_cell": {"a": 6.83, "b": 6.83, "gamma": 109.9}}}, "ground_state": {"method": "r²SCAN", "program": "dft", "energy_above_hull_meV_per_atom": 92, "magnetic_order": "none"}, "notes_on_the_results": {"notes": ["Relaxing moves Ag atoms by up to 1.1 Å, so the values are of a face that has rearranged, and may no longer end as it was cut.", "The atoms of so soft a crystal can stay where the learned potential left them, with forces under the limit, so the outer atoms' moves are unsure.", "Another cut of this face gives 0.35 J/m², as the mean of its two sides."]}, "run_times": {"this_property": ["The learned potential PET-OMat, first guess at the structure, which DFT may not use (8 atoms): 10 s on 4 vCPUs (AMD EPYC).", "The learned potential PET-OMat, screening and relaxations of candidate slabs, 3 runs (at most 112 atoms): from 51 s (1 face) to 4.6 min (12 faces) on 16 vCPUs (Intel Xeon), summing to 6.5 min.", "r²SCAN relaxation in a fixed cell, 6 runs (cell with vacuum): from 36 s (24 atoms, 49 k-points, 5 steps) to 2.4 min (48 atoms, 21 k-points, 15 steps) on 16 vCPUs, summing to 7.6 min.", "r²SCAN single point, 8 runs: from 32 s (24 atoms, 80 k-points, cell with vacuum) to 2.5 min (16 atoms, 672 k-points) on 16 vCPUs, summing to 9.2 min.", "r²SCAN single point, 3 runs (8 atoms): from 2.5 min (1,088 k-points) to 4.2 min (1,120 k-points) on 4 vCPUs (Intel Xeon), summing to 9.4 min.", "Together these used 6.9 vCPU-hours.", "These runs were for 6 cuts of its faces together."]}}